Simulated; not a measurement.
{"material": "P6/mmm NdGa₂(10-12) on I4/mmm TiGa₃(001)", "family": "joints between two conductors", "design": {"substrate": "TiGa3", "film": "NdGa2", "fit": 1}, "method": "One abrupt interface between two stoichiometric slabs in vacuum, at 0 K, with the film strained to the substrate. Indices are on the axes of each space group's standard setting. Each crystal was relaxed beforehand in r²SCAN+rVV10 in VASP. The learned potential PET-MAD ranked its faces and endings, and with D3 chose the arrangement, and but for magnetic metals and some other magnets set the film's thinning and inner displacements and each slab's far face, which DFT holds as they are. r²SCAN+rVV10 in our DFT code (PAW, 480 eV, dipole correction) relaxed up to 6 Å on each side of the interface, and the same atoms of each slab alone, for up to three pairs of endings. The values are those of the pair with the highest work of separation less the cost of its two cuts, which is the potential's less what the bare slabs gain in DFT.", "check_against_measurements": {"summary": "The works were compared with published values for 30 pairs. The 6 pairs of solid elements, whose values rest on estimated surface energies, were 0.27 J/m² off (root mean square), but the 24 of a metal on a carbide, nitride or boride, mostly measured as liquid drops and then raised by 28% (the median by which the solid metals' calculated surface energies exceed their liquids' measured surface tensions), were 1.3 J/m² too high on average, and their differences hardly beat predicting none (1.15 against 1.26 J/m²). The work functions of 41 faces, nearly all of elements, were 0.31 eV off, and 0.11 eV too low on average. Works between other compounds, and the distance, are unchecked. About a fifth of the library was added after this comparison: most of its magnets, ordered alloys and semimetals, every crystal of over 24 atoms, and those with Pr, Nd or a noble gas.", "properties": {"work of separation": {"bar": "missed, with an error in a change of 1.18 J/m², against a bar of 0.45 and 1.44 for predicting no change", "least_change_taken_as_resolved": "1.45 J/m²"}, "contact potential": {"bar": "missed, with an error in a change of 0.41 eV, against a bar of 0.30 and 0.82 for predicting no change", "least_change_taken_as_resolved": "0.45 eV"}}}, "warnings": ["The 4f electrons of Nd are held in the core, as for a trivalent atom, by pslibrary's PAW files with an added f projector that was set by agreement with VASP.", "Nothing tests how far the two crystals would react in time, or whether this interface could be grown. Other faces, endings or oxygen contents can give very different values."], "substrate": {"formula": "TiGa3", "space_group": "I4/mmm", "lattice_lengths_A": [3.751, 3.751, 8.709], "face": "(001)", "cells_in_the_ending": 1, "outer_planes_before_relaxing": "TiGa, Ga₂ at 2.2 Å", "on_the_relaxed_bare_face": "each element's outermost atom lies at a depth of 0.0 Å for Ga and 0.3 Å for Ti", "bare_work_function_eV": 4.34}, "film": {"formula": "NdGa2", "space_group": "P6/mmm", "lattice_lengths_A": [4.232, 4.232, 4.293], "face": "(10-12)", "cells_in_the_ending": 1, "outer_planes_before_relaxing": "Ga, Ga at 0.6 Å, Nd at 1.2 Å, Ga at 1.9 Å", "on_the_relaxed_bare_face": "each element's outermost atom lies at a depth of 0.0 Å for Ga and 1.0 Å for Nd", "note": "The lattice lengths are the unstrained crystal's, and the bare levels the strained film's.", "bare_work_function_eV": 4.35}, "fit": "2 cells of NdGa₂(10-12) on 5 of TiGa₃(001), with [10-1-1] along [120], in 70.3 Å² and 102 atoms; the film is strained by −0.9% and −1.3% in the plane and +1.1% along its normal", "values": {"work_of_separation_J_per_m2": 2.18, "shortest_distance_across_A": 2.47, "contact_potential_eV": 0.01}, "standard_errors": {}, "definitions": {"work_of_separation_J_per_m2": "The energy to part the interface into two relaxed slabs, with the film still strained.", "shortest_distance_across_A": "The shortest distance between an atom of the substrate and one of the film.", "contact_potential_eV": "The film's work function less the substrate's, on the bare faces that join."}, "search": ["the learned potential PET-MAD, with D3's dispersion, relaxed 32 placings of 4 pairs of endings, and has a work of separation of 2.30 J/m² for this one", "TiGa₃ ends, before relaxing and in one cell of its face, in TiGa, Ga₂ at 2.2 Å", "NdGa₂ ends, before relaxing and in one cell of its face, in Ga, Ga at 0.6 Å, Nd at 1.2 Å, Ga at 1.9 Å", "the potential has no spin, and was given La in place of Nd"], "other_endings": ["in the same DFT with TiGa₃ ending in Ga₂, TiGa at 2.2 Å and NdGa₂ ending in Nd, Ga at 0.6 Å, Ga at 1.2 Å, Nd at 1.9 Å, which ranks 0.10 J/m² behind: contact potential −1.82 eV and work of separation 2.09 J/m², with a bare work function of 4.62 eV for TiGa₃, a bare work function of 2.80 eV for NdGa₂ and Ga–Ga nearest across (its joined cell's furthest atom, of Ga, moved 0.54 Å)", "in the same DFT with NdGa₂ ending in Nd, Ga at 0.6 Å, Ga at 1.2 Å, Nd at 1.9 Å, which ranks 0.16 J/m² behind: contact potential −1.54 eV and work of separation 2.05 J/m², with a bare work function of 2.80 eV for NdGa₂ and Ga–Ga nearest across (its joined cell's furthest atom, of Ga, moved 0.63 Å)"], "bonding": "shortest distance across 2.47 Å (Ga–Ga, the film's atom first); contacts within 1.17 times their covalent radii and 0.7 Å of both atoms' shortest: Ga–Ga 7.1 per nm² at 2.47–2.84 Å, Ga–Ti 10.0 per nm² at 2.56–3.16 Å, Nd–Ga 2.8 per nm² at 3.10–3.12 Å, Nd–Ti 1.4 per nm² at 3.37 Å", "structure": {"cell_A": [[3.751, 7.501, 0.0], [-7.501, 3.751, 0.0], [0.0, 0.0, 38.4]], "symbols": "Ga Ga Ti Ga Ga Ga Ti Ga Ga Ga Ti Ga Ga Ga Ti Ga Ga Ga Ti Ga Ga Ga Ti Ga Ga Ga Ti Ga Ga Ga Ti Ga Ga Ga Ti Ga Ga Ga Ti Ga Ga Ga Ti Ga Ga Ga Ti Ga Ga Ga Ti Ga Ga Ga Ti Ga Ga Ga Ti Ga Nd Ga Ga Nd Ga Ga Nd Ga Ga Nd Ga Ga Nd Ga Ga Nd Ga Ga Nd Ga Ga Nd Ga Ga Nd Ga Ga Nd Ga Ga Nd Ga Ga Nd Ga Ga Nd Ga Ga Nd Ga Ga", "substrate_atoms": 60, "positions_from_the_learned_potential_A": [[-1.88, 7.5, 6.71], [0.0, 5.63, 6.71], [0.0, 7.5, 8.95], [-1.87, 5.62, 8.84], [0.0, 5.63, 11.05], [-1.87, 7.5, 11.05], [-1.88, 5.61, 13.22], [-0.01, 7.5, 13.19], [-1.88, 7.49, 15.37], [-0.13, 5.59, 15.32], [-3.72, 3.77, 17.66], [-1.9, 5.64, 17.63], [-5.63, 3.75, 6.71], [-3.75, 1.88, 6.71], [-3.75, 3.75, 8.95], [-1.87, 9.37, 8.84], [-3.75, 1.88, 11.05], [-5.63, 3.75, 11.05], [-1.87, 9.39, 13.2], [-3.76, 3.75, 13.27], [-5.62, 3.83, 15.45], [-0.05, 9.39, 15.41], [-3.74, 7.58, 17.43], [-1.8, 9.42, 17.58], [1.88, 3.75, 6.71], [-3.75, 5.63, 6.71], [-3.75, 7.5, 8.95], [-5.62, 5.62, 8.84], [-3.75, 5.63, 11.05], [1.88, 3.75, 11.05], [-5.62, 5.63, 13.22], [-3.74, 7.5, 13.21], [-5.61, 7.35, 15.33], [-3.74, 5.59, 15.47], [3.73, 7.48, 17.47], [-5.6, 5.65, 18.26], [1.88, 7.5, 6.71], [-3.75, 9.38, 6.71], [-3.75, 11.25, 8.95], [1.88, 5.62, 8.84], [-3.75, 9.38, 11.05], [1.88, 7.5, 11.05], [1.87, 5.63, 13.2], [-7.49, 3.77, 13.21], [1.87, 7.62, 15.31], [-3.62, 9.42, 15.29], [-0.0, 3.79, 17.6], [1.87, 5.58, 16.9], [-1.88, 3.75, 6.71], [0.0, 1.88, 6.71], [0.0, 3.75, 8.95], [-1.87, 1.87, 8.84], [0.0, 1.88, 11.05], [-1.87, 3.75, 11.05], [-1.89, 1.88, 13.21], [-0.0, 3.73, 13.21], [-1.9, 3.71, 15.44], [0.01, 1.89, 15.46], [0.06, 7.43, 17.44], [-1.84, 1.91, 17.63], [0.24, 6.8, 31.69], [-1.27, 3.77, 31.15], [-2.57, 5.87, 30.95], [-0.23, 1.17, 30.0], [2.09, 5.81, 29.45], [0.69, 7.71, 28.77], [-0.71, 4.9, 28.06], [-2.12, 2.08, 27.51], [-3.54, 3.93, 26.84], [2.54, 6.71, 26.15], [1.13, 3.89, 25.53], [-0.28, 5.75, 24.91], [-1.7, 2.92, 24.25], [0.65, 7.62, 23.68], [-0.74, 9.48, 22.94], [1.52, 4.76, 22.32], [0.1, 2.03, 21.76], [-1.3, 3.68, 20.26], [1.1, 8.51, 20.47], [-0.14, 5.74, 19.72], [-1.76, 7.62, 19.42], [-3.52, 8.68, 31.69], [-5.02, 5.65, 31.15], [1.18, 3.99, 30.95], [-3.98, 3.04, 30.0], [-1.66, 7.69, 29.45], [-3.06, 9.59, 28.77], [-4.46, 6.77, 28.06], [-5.88, 3.95, 27.51], [0.21, 2.05, 26.84], [-1.21, 8.58, 26.15], [-2.62, 5.76, 25.53], [-4.03, 7.63, 24.91], [-5.45, 4.77, 24.27], [-3.11, 9.45, 23.56], [2.96, 7.56, 22.93], [-2.16, 6.6, 22.37], [-3.47, 3.83, 21.6], [-5.02, 5.67, 21.28], [-2.57, 10.4, 20.47], [-4.22, 7.48, 19.94], [2.29, 5.97, 19.29]], "relaxed_positions_A": [[-1.88, 7.5, 6.71], [0.0, 5.63, 6.71], [0.0, 7.5, 8.95], [-1.87, 5.62, 8.84], [0.0, 5.63, 11.05], [-1.87, 7.5, 11.05], [-1.87, 5.61, 13.24], [-0.01, 7.51, 13.21], [-1.87, 7.49, 15.41], [-0.1, 5.6, 15.34], [-3.75, 3.78, 17.74], [-1.91, 5.62, 17.73], [-5.63, 3.75, 6.71], [-3.75, 1.88, 6.71], [-3.75, 3.75, 8.95], [-1.87, 9.37, 8.84], [-3.75, 1.88, 11.05], [-5.63, 3.75, 11.05], [-1.87, 9.4, 13.24], [-3.75, 3.76, 13.26], [-5.62, 3.83, 15.48], [-0.04, 9.39, 15.44], [-3.71, 7.57, 17.47], [-1.82, 9.45, 17.65], [1.88, 3.75, 6.71], [-3.75, 5.63, 6.71], [-3.75, 7.5, 8.95], [-5.62, 5.62, 8.84], [-3.75, 5.63, 11.05], [1.88, 3.75, 11.05], [-5.62, 5.63, 13.25], [-3.73, 7.49, 13.2], [-5.6, 7.37, 15.36], [-3.73, 5.6, 15.47], [3.74, 7.51, 17.52], [-5.61, 5.61, 18.39], [1.88, 7.5, 6.71], [-3.75, 9.38, 6.71], [-3.75, 11.25, 8.95], [1.88, 5.62, 8.84], [-3.75, 9.38, 11.05], [1.88, 7.5, 11.05], [1.88, 5.63, 13.22], [-7.5, 3.78, 13.22], [1.87, 7.61, 15.35], [-3.64, 9.41, 15.3], [0.04, 3.76, 17.72], [1.88, 5.58, 16.95], [-1.88, 3.75, 6.71], [0.0, 1.88, 6.71], [0.0, 3.75, 8.95], [-1.87, 1.87, 8.84], [0.0, 1.88, 11.05], [-1.87, 3.75, 11.05], [-1.88, 1.89, 13.24], [0.0, 3.74, 13.23], [-1.89, 3.72, 15.47], [0.0, 1.9, 15.48], [0.04, 7.45, 17.49], [-1.86, 1.91, 17.71], [0.23, 6.7, 31.56], [-1.27, 3.67, 31.02], [-2.57, 5.77, 30.82], [-0.23, 1.07, 29.87], [2.09, 5.71, 29.32], [0.69, 7.61, 28.64], [-0.71, 4.8, 27.93], [-2.13, 1.97, 27.38], [-3.54, 3.82, 26.71], [2.54, 6.61, 26.02], [1.13, 3.79, 25.4], [-0.28, 5.65, 24.77], [-1.7, 2.83, 24.2], [0.64, 7.51, 23.54], [-0.72, 9.45, 22.97], [1.55, 4.7, 22.28], [0.15, 1.96, 21.76], [-1.25, 3.71, 20.6], [1.1, 8.46, 20.54], [-0.14, 5.72, 19.79], [-1.69, 7.64, 19.52], [-3.52, 8.58, 31.56], [-5.03, 5.55, 31.02], [1.18, 3.89, 30.82], [-3.98, 2.94, 29.87], [-1.66, 7.59, 29.32], [-3.06, 9.49, 28.64], [-4.46, 6.67, 27.93], [-5.88, 3.85, 27.38], [0.21, 1.95, 26.71], [-1.21, 8.48, 26.02], [-2.62, 5.66, 25.4], [-4.03, 7.53, 24.77], [-5.44, 4.7, 24.21], [-3.1, 9.39, 23.53], [3.01, 7.55, 22.98], [-2.16, 6.57, 22.35], [-3.48, 3.79, 21.68], [-5.0, 5.58, 21.17], [-2.59, 10.33, 20.54], [-4.14, 7.51, 20.0], [2.3, 5.99, 19.34]], "largest_force_eV_per_A": 0.016}, "run_times": ["structure search with the learned potential PET-MAD and D3 (102 atoms): 166 s on 16 vCPUs (AMD EPYC).", "r²SCAN+rVV10 relaxation of a slab in our DFT code, 7 runs (42 to 102 atoms): 67 to 531 s each on 16 vCPUs (Intel Xeon).", "r²SCAN+rVV10 single point of a slab in our DFT code, 7 runs (42 to 102 atoms): 41 to 684 s each on 16 vCPUs (Intel Xeon)."]}